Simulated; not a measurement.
{"formula": "Mg3(BO3)(OH)3", "space_group": "P6_3/m", "property": "infrared spectrum", "method": {"name": "r²SCAN, from the harmonic vibrations at Γ and the Born charges", "program": "dft", "known_error": "In our tests of r²SCAN on 200 measured infrared and Raman lines of 41 crystals, half of the frequencies were within 1.6% and nine in ten within 7%, soft ones worst, but no intensity was compared with a measurement."}, "notes": ["By symmetry, the optical modes are 8Ag + 4E1g + 9E2g, seen in Raman spectra alone; 4Au + 8E1u, seen in infrared spectra alone; and 5Bg + 8Bu + 4E2u, seen in neither.", "Only a few kinds of bond are examined in naming a mode's motion, so it may also stretch others.", "The lines are at their harmonic, transverse frequencies. Stability away from Γ wasn't calculated. Intensities are areas, averaged over directions and for a mole of the formula as it's written. A relative one has the largest as 100, and is null where symmetry forbids the line. Brackets give the direction of the field that is absorbed. Only the main shares of the kinetic energy are given.", "Harmonic stretches of bonds to H lie several per cent above the real ones.", "The remaining notes are on the crystal's structure and ground state.", "The gap in r²SCAN is typically 20 to 30% too narrow, by our tests."], "structure": {"cell": {"a": 9.013, "c": 3.15}, "sites": [["Mg", "6h", 0.3767, 0.0336, 0.25], ["H", "6h", 0.1712, 0.1667, 0.25], ["B", "2c", "1/3", "2/3", 0.25], ["O", "6h", 0.1572, 0.6013, 0.25], ["O", "6h", 0.292, 0.2064, 0.25]], "relaxed_in": "r²SCAN", "starting_structure": "a calculated one from the Materials Project"}, "values": {"infrared_active_lines": 12, "strongest_line_cm-1": 1217, "its_intensity_km_per_mol": 1998, "total_intensity_km_per_mol": 7084, "highest_polar_longitudinal_frequency_cm-1": 3806, "lines": [{"frequency_cm-1": 143, "symmetry": "E2u", "relative_intensity": null, "raman_active": false, "kinetic_energy": "O 52%, Mg 47%"}, {"frequency_cm-1": 152, "symmetry": "Bu", "relative_intensity": null, "raman_active": false, "kinetic_energy": "O 52%, Mg 44%"}, {"frequency_cm-1": 175, "symmetry": "E2g", "relative_intensity": null, "raman_active": true, "kinetic_energy": "O 70%, Mg 24%", "motion": "shifts OH groups"}, {"frequency_cm-1": 175, "symmetry": "E1g", "relative_intensity": null, "raman_active": true, "kinetic_energy": "O 52%, Mg 46%"}, {"frequency_cm-1": 182, "symmetry": "Ag", "relative_intensity": null, "raman_active": true, "kinetic_energy": "Mg 71%, O 29%"}, {"frequency_cm-1": 213, "symmetry": "Au (∥ c)", "relative_intensity": 4, "raman_active": false, "kinetic_energy": "O 85%"}, {"frequency_cm-1": 224, "symmetry": "Bg", "relative_intensity": null, "raman_active": false, "kinetic_energy": "O 52%, Mg 36%", "motion": "shifts BO₃ groups"}, {"frequency_cm-1": 250, "symmetry": "Bg", "relative_intensity": null, "raman_active": false, "kinetic_energy": "O 57%, Mg 33%", "motion": "stretches Mg–O"}, {"frequency_cm-1": 256, "symmetry": "E1u (⊥ c)", "relative_intensity": 2, "raman_active": false, "kinetic_energy": "Mg 60%, O 34%"}, {"frequency_cm-1": 260, "symmetry": "Bu", "relative_intensity": null, "raman_active": false, "kinetic_energy": "O 76%, Mg 19%", "motion": "shifts OH groups"}, {"frequency_cm-1": 267, "symmetry": "E1g", "relative_intensity": null, "raman_active": true, "kinetic_energy": "O 99%", "motion": "turns BO₃ groups"}, {"frequency_cm-1": 273, "symmetry": "Ag", "relative_intensity": null, "raman_active": true, "kinetic_energy": "O 68%, Mg 27%", "motion": "shifts OH groups"}, {"frequency_cm-1": 275, "symmetry": "E2u", "relative_intensity": null, "raman_active": false, "kinetic_energy": "O 82%, Mg 17%", "motion": "turns BO₃ groups"}, {"frequency_cm-1": 299, "symmetry": "E2g", "relative_intensity": null, "raman_active": true, "kinetic_energy": "Mg 73%, O 24%"}, {"frequency_cm-1": 308, "symmetry": "Au (∥ c)", "relative_intensity": 78, "raman_active": false, "kinetic_energy": "Mg 42%, O 32%, H 20%", "motion": "stretches Mg–O"}, {"frequency_cm-1": 343, "symmetry": "Ag", "relative_intensity": null, "raman_active": true, "kinetic_energy": "O 97%", "motion": "turns BO₃ groups"}, {"frequency_cm-1": 346, "symmetry": "E2g", "relative_intensity": null, "raman_active": true, "kinetic_energy": "O 53%, Mg 34%", "motion": "stretches Mg–O"}, {"frequency_cm-1": 348, "symmetry": "E1g", "relative_intensity": null, "raman_active": true, "kinetic_energy": "O 47%, Mg 47%", "motion": "stretches Mg–O"}, {"frequency_cm-1": 353, "symmetry": "E1u (⊥ c)", "relative_intensity": 9, "raman_active": false, "kinetic_energy": "O 68%, Mg 23%", "motion": "stretches Mg–O"}, {"frequency_cm-1": 356, "symmetry": "E2g", "relative_intensity": null, "raman_active": true, "kinetic_energy": "O 50%, Mg 35%"}, {"frequency_cm-1": 381, "symmetry": "E2u", "relative_intensity": null, "raman_active": false, "kinetic_energy": "O 64%, Mg 36%", "motion": "shifts OH groups"}, {"frequency_cm-1": 388, "symmetry": "E1u (⊥ c)", "relative_intensity": 68, "raman_active": false, "kinetic_energy": "O 46%, Mg 41%", "motion": "stretches Mg–O"}, {"frequency_cm-1": 388, "symmetry": "Bu", "relative_intensity": null, "raman_active": false, "kinetic_energy": "O 67%, Mg 33%", "motion": "turns BO₃ groups"}, {"frequency_cm-1": 399, "symmetry": "Bg", "relative_intensity": null, "raman_active": false, "kinetic_energy": "O 68%, Mg 30%", "motion": "shifts OH groups"}, {"frequency_cm-1": 414, "symmetry": "Bu", "relative_intensity": null, "raman_active": false, "kinetic_energy": "Mg 88%"}, {"frequency_cm-1": 420, "symmetry": "Ag", "relative_intensity": null, "raman_active": true, "kinetic_energy": "O 62%, Mg 32%", "motion": "shifts OH groups"}, {"frequency_cm-1": 445, "symmetry": "E1u (⊥ c)", "relative_intensity": 32, "raman_active": false, "kinetic_energy": "O 68%, Mg 23%", "motion": "shifts OH groups"}, {"frequency_cm-1": 451, "symmetry": "Au (∥ c)", "relative_intensity": 2, "raman_active": false, "kinetic_energy": "H 74%, Mg 17%", "motion": "turns OH groups"}, {"frequency_cm-1": 517, "symmetry": "E2g", "relative_intensity": null, "raman_active": true, "kinetic_energy": "O 65%, Mg 28%", "motion": "shifts OH groups"}, {"frequency_cm-1": 526, "symmetry": "Bu", "relative_intensity": null, "raman_active": false, "kinetic_energy": "O 78%", "motion": "shifts OH groups"}, {"frequency_cm-1": 532, "symmetry": "Ag", "relative_intensity": null, "raman_active": true, "kinetic_energy": "Mg 65%, O 30%", "motion": "stretches Mg–O"}, {"frequency_cm-1": 542, "symmetry": "E1g", "relative_intensity": null, "raman_active": true, "kinetic_energy": "H 92%", "motion": "turns OH groups"}, {"frequency_cm-1": 627, "symmetry": "E1u (⊥ c)", "relative_intensity": 4, "raman_active": false, "kinetic_energy": "O 85%", "motion": "bends BO₃ groups"}, {"frequency_cm-1": 630, "symmetry": "E2g", "relative_intensity": null, "raman_active": true, "kinetic_energy": "O 89%", "motion": "bends BO₃ groups"}, {"frequency_cm-1": 699, "symmetry": "Ag", "relative_intensity": null, "raman_active": true, "kinetic_energy": "H 88%", "motion": "turns OH groups"}, {"frequency_cm-1": 729, "symmetry": "E2u", "relative_intensity": null, "raman_active": false, "kinetic_energy": "H 98%", "motion": "turns OH groups"}, {"frequency_cm-1": 737, "symmetry": "Bg", "relative_intensity": null, "raman_active": false, "kinetic_energy": "B 79%, O 20%", "motion": "bends BO₃ groups"}, {"frequency_cm-1": 738, "symmetry": "Au (∥ c)", "relative_intensity": 11, "raman_active": false, "kinetic_energy": "B 79%, O 21%", "motion": "bends BO₃ groups"}, {"frequency_cm-1": 768, "symmetry": "Bu", "relative_intensity": null, "raman_active": false, "kinetic_energy": "H 81%, O 16%", "motion": "turns OH groups"}, {"frequency_cm-1": 772, "symmetry": "E2g", "relative_intensity": null, "raman_active": true, "kinetic_energy": "H 80%, O 15%", "motion": "turns OH groups"}, {"frequency_cm-1": 786, "symmetry": "E1u (⊥ c)", "relative_intensity": 36, "raman_active": false, "kinetic_energy": "H 70%, O 19%", "motion": "turns OH groups"}, {"frequency_cm-1": 830, "symmetry": "Bg", "relative_intensity": null, "raman_active": false, "kinetic_energy": "H 98%", "motion": "turns OH groups"}, {"frequency_cm-1": 935, "symmetry": "Bu", "relative_intensity": null, "raman_active": false, "kinetic_energy": "O 97%", "motion": "stretches B–O symmetrically"}, {"frequency_cm-1": 938, "symmetry": "Ag", "relative_intensity": null, "raman_active": true, "kinetic_energy": "O 100%", "motion": "stretches B–O symmetrically"}, {"frequency_cm-1": 1217, "symmetry": "E1u (⊥ c)", "relative_intensity": 100, "raman_active": false, "kinetic_energy": "B 77%, O 22%", "motion": "stretches B–O antisymmetrically"}, {"frequency_cm-1": 1314, "symmetry": "E2g", "relative_intensity": null, "raman_active": true, "kinetic_energy": "B 71%, O 28%", "motion": "stretches B–O antisymmetrically"}, {"frequency_cm-1": 3795, "symmetry": "Ag", "relative_intensity": null, "raman_active": true, "kinetic_energy": "H 94%", "motion": "stretches O–H"}, {"frequency_cm-1": 3801, "symmetry": "Bu", "relative_intensity": null, "raman_active": false, "kinetic_energy": "H 94%", "motion": "stretches O–H"}, {"frequency_cm-1": 3803, "symmetry": "E2g", "relative_intensity": null, "raman_active": true, "kinetic_energy": "H 94%", "motion": "stretches O–H"}, {"frequency_cm-1": 3804, "symmetry": "E1u (⊥ c)", "relative_intensity": 10, "raman_active": false, "kinetic_energy": "H 94%", "motion": "stretches O–H"}]}, "ground_state": {"method": "r²SCAN", "program": "dft", "energy_above_hull_meV_per_atom": 11, "magnetic_order": "none"}, "notes_on_the_results": {"notes": ["The Born charges, as means over directions and each element's atoms, are 2.05 for Mg, 0.35 for H, 2.03 for B and −1.54 for O. A line's dipole needn't follow from the mean Born charges, since their principal values run from 0.73 to 2.67 for B and from −2.48 to −1.05 for O."]}, "run_times": {"this_property": ["r²SCAN DFPT Γ-point phonons, permittivity and Born charges with their ground state (26 atoms, 63 k-points, further k-points of its own for the field's response): 34 s on 16 vCPUs (AMD EPYC)."]}}